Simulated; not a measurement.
{"formula": "BaB2O4", "space_group": "R3c", "property": "band gap", "method": {"name": "HSE06, without phonons or spin–orbit coupling, but for the values that name the coupling", "program": "dft"}, "notes": ["Coordinates of k are in the reciprocal axes of the conventional cell.", "The remaining notes are on the crystal's structure and ground state.", "A real form can lie above another if it is made at high pressure or temperature. DFT can also misrank two forms, as r²SCAN puts rutile above anatase, and hcp Co above bcc."], "structure": {"cell": {"a": 12.57, "c": 12.701}, "sites": [["Ba", "18b", 0.0032, 0.3601, 0], ["B", "18b", 0.1232, 0.0221, 0.1382], ["B", "18b", 0.1296, 0.0426, 0.8761], ["O", "18b", 0.0218, 0.1186, 0.6357], ["O", "18b", 0.0413, 0.1241, 0.3782], ["O", "18b", 0.1417, 0.4288, 0.8116], ["O", "18b", 0.1696, 0.4177, 0.5374]], "relaxed_in": "r²SCAN", "starting_structure": "a measured one from the Crystallography Open Database"}, "values": {"band_gap_eV": 6.61, "gap_type": "indirect", "valence_top_at": "zone-boundary point k = (0, 1, 0.5)", "conduction_bottom_at": "Γ", "least_direct_gap_eV": 6.68, "least_direct_gap_at": "Γ", "band_gap_with_spin_orbit_eV": 6.61}, "measured": ["Measured: band gap 6.2 eV (direct).", "Measured: band gap 6.2 eV (β).", "Measured: optical gap 6.43 eV."], "ground_state": {"method": "r²SCAN", "program": "dft", "energy_above_hull_meV_per_atom": 8, "band_gap_eV": 5.46, "magnetic_order": "none"}, "notes_on_the_results": {"notes": ["Spin–orbit coupling doesn't change the gap in r²SCAN on this structure, and so is taken not to change HSE06's.", "The remaining notes are on the crystal's structure and ground state.", "The crystal lies 8 meV per atom above another structure of this formula, one from our own calculations in space group P2_1/c."], "on_the_method": {"known_error": "In our tests on 19 crystals other than halides to which it gave over 6 eV, HSE06 missed the measured gap, mostly an edge of absorption, by 0.65 eV on average, and was usually too narrow."}}, "run_times": {"this_property": ["HSE06 single point with band energies (42 atoms, 3×3×3 k-mesh, bands at 1 k-point): 74 s on 16 vCPUs (AMD EPYC).", "r²SCAN+SOC single point with band energies (42 atoms, 3×3×3 k-mesh, with a search for the band edges over many further k-points): 1.7 min on 16 vCPUs (AMD EPYC).", "Together these used 46 vCPU-minutes.", "Of these, the runs added for a study of the band edges with spin–orbit coupling (methods run: r²SCAN+SOC) used 27 vCPU-minutes.", "A calculation may also rest on runs that weren't added for it."]}}